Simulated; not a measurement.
{"fragment": "SiH2I2", "formula": "SiH2I2", "face": "Ti₅Si₃(0001)", "about": "Part of a network of reactions for the thermal atomic layer deposition of Ti5Si3 on itself. The slab was cut from the crystal at rev-vdW-DF2's lattice (a = 7.444, c = 5.105 Å), and is 7.7 Å thick, with its lowest 53% of atoms held and Si and Ti outermost. In rev-vdW-DF2 it had the lowest surface energy of 13 endings of 3 low-index faces that aren't polar, each in its smallest cell, at chemical potentials midway between those of the film's equilibria with its two neighbouring solids. It's a magnet in rev-vdW-DF2, with up to 0.3 μB on an atom, and the learned potentials that proposed its structures take no spin. In rev-vdW-DF2's tests of this slab with Cl, CO and an adatom, a finer k-mesh than the energies' moved an energy of adsorption by up to 0.005 eV (0.2%), and more held layers by 0.08 eV (3.8%), where the percentages are of those energies' mean size. The moments lie in the slab's held underside, and the calculated crystal has none. They vary by a few μB a cell with the method and the k-mesh, at little cost in energy. r²SCAN+rVV10 would make the clean slab a stronger magnet, and 10 meV an atom lower than without spin, but that state isn't used.", "method": "Plane-wave PAW DFT. rev-vdW-DF2 made the structures and vibrations, from starts that learned potentials proposed, and r²SCAN+rVV10, optB88-vdW and RPBE are single points on those structures. optB88-vdW is close kin to rev-vdW-DF2, so their agreement shows little, and RPBE has no dispersion, so it binds large fragments too weakly. A star marks what is adsorbed. Each fragment is alone in its cell on a clean face, where a film that grows is crowded and rough. Energies are electronic, with no zero-point energy unless they say so. The slab is Ti54Si36, with its lowest 48 atoms held, in a cell of 1.44 nm² by 25 Å, with a dipole correction. Its k-mesh is 2×2 shifted for structures and 3×3 shifted for energies, which are extrapolated from a Gaussian smearing of 0.2 eV. Each energy had a search for lower electronic states. rev-vdW-DF2's also tested for a magnet, and the other methods have spin only where it found one. Free molecules and solids were relaxed in rev-vdW-DF2 too, in cells and meshes of their own, and each method has one cutoff for them and the slab. Atoms count as bonded within 1.22 times the sum of their covalent radii plus 0.1 Å, and hollows of different stacking aren't told apart. Wavenumbers are with the slab held still, so by the reduced mass the stretch of a bond to one of its atoms is too low, by up to about half where that atom is much the lighter.", "search": "The learned potential PET-MAD relaxed 112 starts, which were made by bringing the free molecule down onto the face, and as that could put its centre on the slab, 48 more that were docked. It then tried 64 changes to the lowest. Another learned potential relaxed 144 more starts. DFT relaxed 4 of the proposed structures.", "known_errors": ["Against 9 binding energies of H, O and small molecules on Ru, Rh and Ir, derived from measurements, the mean absolute error was 0.33 eV (29% of the mean size) in rev-vdW-DF2, 0.49 (43%) in r²SCAN+rVV10, 0.33 (29%) in optB88-vdW and 0.29 (25%) in RPBE. In rev-vdW-DF2, all of them were too strong. RPBE's error is mostly that of NH₃ and two alkanes, which it binds too weakly or not at all. In rev-vdW-DF2, 7 differences between them of over 0.2 eV (0.61 on average) were 25% off, and 100% had the right sign. So rev-vdW-DF2 missed our pass mark (0.2 eV and 25%, with differences under 50% off and 85% right in sign). Trends between faces are barely tested. No measured case had a halogen, a precursor or a large ligand, or was on Mo or a compound.", "A random 75 early fragments were searched again, about three times as hard and from another seed. In rev-vdW-DF2 that found a state over 0.1 eV lower (3% of a mean formation energy) in 6 of them, by at most 0.8 eV. The larger ones among them had had about 50 to 65 starts on PET-MAD, where later ones have 112."], "first_starts_that_became_something_else_on_PET-MAD": {"SiH2I* + I*": 33, "SiH2* + 2 I*": 24, "SiHI2* + H*": 15, "SiHI* + H* + I*": 6, "others": 2}, "adsorption_energy_eV": {"reaction": "SiH2I2(g) → SiH2I2*", "rev-vdW-DF2": -3.17, "r²SCAN+rVV10": -3.21, "optB88-vdW": -3.12, "RPBE": -1.86, "range": "1.35 eV, 48% of their mean size (0.09 eV without RPBE)", "signs": "agree"}, "formation_energy_eV": {"reaction": "2 HI(g) + SiH4(g) → SiH2I2* + 2 H2(g)", "rev-vdW-DF2": -4.5, "r²SCAN+rVV10": -4.61, "optB88-vdW": -4.48, "RPBE": -3.08, "range": "1.53 eV, 37% of their mean size (0.13 eV without RPBE)", "signs": "agree"}, "desorption": {"about": "Whole, by detailed balance with an ideal gas, assuming that every collision sticks with no barrier, on 15 sites a nm². It may react sooner. The adsorbate's atoms vibrate harmonically on a rigid slab, with imaginary modes and those under 50 cm⁻¹ raised to that, which understates the entropy of what is loosely bound.", "°C": [200, 300, 400], "rev-vdW-DF2_zero_point_change_on_adsorbing_eV": -0.0, "free_energy_of_adsorption_at_10_Pa_eV": {"rev-vdW-DF2": [-1.85, -1.58, -1.32], "r²SCAN+rVV10": [-1.89, -1.63, -1.36], "optB88-vdW": [-1.8, -1.53, -1.27], "RPBE": [-0.54, -0.27, -0.01]}, "log10_rate_constant_per_s": {"rev-vdW-DF2": [-16.0, -10.3, -6.3], "r²SCAN+rVV10": [-16.5, -10.7, -6.6], "optB88-vdW": [-15.5, -9.8, -5.9], "RPBE": [-2.0, 1.2, 3.5], "range": [14.5, 11.9, 10.1], "range_without_RPBE": [1.0, 0.9, 0.7]}}, "in_rev-vdW-DF2": {"bonded": "I to 1 Ti (×2); Si to 3 Ti; H to 1 Ti", "bonds_to_the_slab_Å": {"I1–Ti(s)": [2.74], "Si2–Ti(s)": [2.49, 2.74, 2.82], "H3–Ti(s)": [1.85], "I5–Ti(s)": [2.77]}, "own_bonds_Å": {"I1–Si2": 3.1, "Si2–H3": 1.63, "Si2–H4": 1.48, "Si2–I5": 2.84}, "bader_charge_e": -1.19, "bader_charges_e": {"I1": -0.43, "Si2": 0.93, "H3": -0.63, "H4": -0.62, "I5": -0.43}, "work_function_eV": {"clean": 4.54, "with_it": 4.85}, "d_band_centre_of_the_bonded_atoms_when_clean_eV": 0.95, "moment_of_the_cell_μB": {"clean": 2.07, "with_it": 0.6}, "largest_move_of_a_slab_atom_Å": 0.26, "wavenumbers_cm-1": "20 30 39 45 100 109 163 200 277 450 638 680 1406 1466 2179", "poses_and_their_eV_above_it_on_the_structures_mesh": [["I to 1 Ti (×2); Si to 3 Ti; H to 1 Ti", 0.0], ["Si to 1 Si and 3 Ti; H to 1 Ti (×2); I to 1 Ti", 0.19]], "structure_Å": "I1 0.00 0.00 2.65; Si2 -2.86 -0.88 1.83; H3 -4.37 -0.31 1.61; H4 -2.89 -0.52 3.27; I5 -2.68 -3.56 2.75; Ti(s) -0.88 -0.23 0.06; Ti(s) -2.54 -3.03 0.04; Ti(s) -4.13 -0.27 -0.22"}, "doubts": ["Some of these results are doubtful; see the notes after them."], "notes_on_the_results": {"doubts": ["It has no spin in r²SCAN+rVV10, which would make the slab a stronger magnet. Its energy includes rev-vdW-DF2's change with spin less the clean slab's, of -0.01 eV.", "It had the program's warning on its electronic state: unconfirmed state.", "In DFT 1 of its 4 starts didn't stay whole, and the lowest of those became SiH2I* + I*, so this minimum may be a high and short-lived one, whose energy is no guide to how strongly the face binds it."]}, "run_times": ["a search for a fragment's poses with the learned potential PET-MAD (95 atoms): 1,837 s on 16 vCPUs (Intel Xeon).", "relaxations with a learned potential, and not DFT (95 atoms): 14 s on one shared H100.", "rev-vdW-DF2 relaxation of a slab, 5 runs (90 to 95 atoms): 360 to 2,630 s each on 16 vCPUs (AMD EPYC, Intel Xeon).", "rev-vdW-DF2 single point on a slab, with a search for lower electronic states, 5 runs (90 to 95 atoms): 38 to 9,352 s each on 16 vCPUs (AMD EPYC, Intel Xeon).", "r²SCAN+rVV10 single point on a slab, with a search for lower electronic states, 2 runs (90 to 95 atoms): 238 to 334 s each on 16 vCPUs (AMD EPYC, Intel Xeon).", "optB88-vdW single point on a slab, with a search for lower electronic states, 2 runs (90 to 95 atoms): 889 to 5,224 s each on 16 vCPUs (AMD EPYC, Intel Xeon).", "RPBE single point on a slab, with a search for lower electronic states, 2 runs (90 to 95 atoms): 840 to 1,175 s each on 16 vCPUs (AMD EPYC).", "rev-vdW-DF2 force constants of an adsorbate by finite differences in the DFT code (95 atoms): 1,803 s on 16 vCPUs (Intel Xeon)."]}